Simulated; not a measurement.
{"formula": "C10H18O2", "space_group": "P2_1", "property": "effective masses", "method": {"name": "r²SCAN+rVV10 without spin–orbit coupling or phonons, as the bare bands' conductivity masses, averaged over each edge's carriers at 300 K", "program": "The DFT code and BoltzTraP2 26.3.1"}, "notes": ["A carrier's mass is the harmonic mean over directions.", "The distance to the next band is the least at one k-point, among the states within 0.1 eV of the edge.", "Values are capped at 50 mₑ. A heavier mass is only rough, and the interpolation's noise can make it far too light.", "Coordinates of k are in the reciprocal axes of the conventional cell.", "The remaining notes are on the crystal's structure and ground state.", "In a crystal of molecules, the gap in r²SCAN+rVV10 was typically 35 to 45% narrower than by G₀W₀ in our tests."], "values": {"electron_mass_mₑ": 9.3, "electron_masses_by_direction_mₑ": {"along b": 4.7, "at 6° from c": 10, "at 6° from the normal to the bc plane": "over 50"}, "electron_density_of_states_mass_mₑ": 11, "effective_density_of_conduction_states_at_300_K_per_cm3": 9.2e+20, "conduction_bottom_at": "near k = (0.25, 0, −0.08)", "distance_to_the_next_conduction_band_eV": 0.0, "hole_mass_mₑ": 10, "hole_masses_by_direction_mₑ": {"along b": 6.0, "along a": 8.7, "along c": "over 50"}, "hole_density_of_states_mass_mₑ": 13, "effective_density_of_valence_states_at_300_K_per_cm3": 1.2e+21, "valence_top_at": "zone-boundary point k = (0.5, 0.5, −0.5)", "distance_to_the_next_valence_band_eV": 0.0}, "structure": {"cell": {"a": 5.264, "b": 9.515, "c": 9.166, "beta": 91.13}, "sites": [["C", "2a", 0.1088, 0, 0.2493], ["C", "2a", 0.1672, 0.2248, 0.3932], ["C", "2a", 0.1798, 0.2219, 0.1121], ["C", "2a", 0.2231, 0.4506, 0.2512], ["C", "2a", 0.2408, 0.1411, 0.2547], ["C", "2a", 0.2535, 0.1459, 0.5301], ["C", "2a", 0.2718, 0.1402, 0.9803], ["C", "2a", 0.2655, 0.8695, 0.2436], ["C", "2a", 0.2899, 0.3699, 0.39], ["C", "2a", 0.3014, 0.3673, 0.1177], ["H", "2a", 0.0276, 0.7341, 0.8957], ["H", "2a", 0.0184, 0.4702, 0.2461], ["H", "2a", 0.1801, 0.0376, 0.9693], ["H", "2a", 0.1783, 0.6616, 0.6459], ["H", "2a", 0.1572, 0.7838, 0.194], ["H", "2a", 0.1651, 0.0422, 0.5369], ["H", "2a", 0.201, 0.2064, 0.6261], ["H", "2a", 0.2294, 0.4267, 0.4872], ["H", "2a", 0.2347, 0.1988, 0.8796], ["H", "2a", 0.2515, 0.4235, 0.0168], ["H", "2a", 0.3172, 0.5531, 0.2531], ["H", "2a", 0.31, 0.8396, 0.357], ["H", "2a", 0.4456, 0.8864, 0.1898], ["H", "2a", 0.4464, 0.1235, 0.2602], ["H", "2a", 0.4597, 0.1321, 0.5321], ["H", "2a", 0.477, 0.1228, 0.9896], ["H", "2a", 0.4961, 0.3568, 0.3994], ["H", "2a", 0.509, 0.3545, 0.1192], ["O", "2a", 0.1024, 0.7462, 0.6045], ["O", "2a", 0.1242, 0.4939, 0.7487]], "relaxed_in": "r²SCAN+rVV10", "starting_structure": "a measured one from the Crystallography Open Database"}, "ground_state": {"method": "r²SCAN+rVV10", "program": "dft", "energy_above_hull_meV_per_atom": 89, "magnetic_order": "none"}, "notes_on_the_results": {"notes": ["Electrons, whose edge lies at a point near k = (0.25, 0, −0.08): 4.74 mₑ along b, 10.3 at 6° from c and 69 at 6° from the normal to the bc plane, with a harmonic mean of 9.30. Their density-of-states mass, with all bands and valleys, is 11.1 mₑ. At the edge's own wavevector, the next band lies 0.18 eV higher. Among the states within 0.1 eV of the edge, that vertical distance falls to zero.", "Holes, whose edge lies at the zone-boundary point k = (0.5, 0.5, −0.5): 5.97 mₑ along b, 8.69 along a and 95 along c, with a harmonic mean of 10.2. Their density-of-states mass, with all bands and valleys, is 12.9 mₑ. Two bands meet at the edge, to within 5 meV.", "The remaining notes are on the crystal's structure and ground state.", "Its volume ends 7% smaller than in the measured structure from which it began. The calculation leaves out thermal and zero-point expansion."], "on_the_method": {"known_error": "We have no test on crystals of molecules or on bands as narrow as its electrons' and holes', whose masses depend strongly on the functional, and whose real carriers often hop as small polarons."}}, "run_times": {"this_property": ["r²SCAN+rVV10 single point with band energies, 6 runs (60 atoms, 24 k-points): from 13 s (bands at 2 k-points) to 98 s (bands at 283 k-points) on 16 vCPUs (Intel Xeon), summing to 6.0 min.", "BoltzTraP2, band interpolation and Boltzmann transport (60 atoms, 6 bands, 520 irreducible k-points): 6 s on 4 vCPUs (AMD EPYC).", "Together these used 97 vCPU-minutes."]}}